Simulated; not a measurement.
{"molecule": "LuBr", "what": "How lutetium monobromide ionises, takes up an electron and breaks into ions, in the gas", "formula": "BrLu", "about": "Each species is calculated as one molecule in vacuum, in its lowest form found. Molecules are chosen to fill series, and some have never been made.", "series": ["The ions of MBr, in the gas", "The ions of LuX, in the gas", "The ions of LuBrₙ, in the gas", "Ions by the loss of Br from MBr, in the gas", "Ions by the loss of X from LuX, in the gas", "Ions by the loss of Br from LuBrₙ, in the gas"], "method": {"program": "PySCF 2.15.1, with density fitting. Our own code converges most of its orbitals, by direct minimisation, moves the atoms, and does some of its sums in a faster order.", "structures": "Relaxed in ωB97X-D3(BJ) and def2-TZVP (def2-SVP on C and H past 12 atoms), with core potentials beyond Kr, and with diffuse s and p functions for an anion. Differences of its forces gave the harmonic vibrations. Hirshfeld's charges and spins rest on spherical, spin-restricted Hartree–Fock atoms in their ground configurations, with fractional fillings.", "search": "A neutral's shapes, conformers and spins were searched with the learned potential OrbMol-v2, and then with DFT. Each ion was relaxed in its likely spins, first in def2-SVP, from the neutral's structure, from forms that the potential proposed and, with up to 8 atoms, from stretched and bent ones. It's the lowest form that any start reached, even if its bonds changed. Other isomers weren't searched for, and may lie lower.", "energies": "Differences of single points on those structures, with all electrons and scalar relativity (X2C), in x2c-TZVPPall with diffuse s, p and d functions (on H, x2c-TZVPall with a diffuse s). Each electronic state is the lowest found in ωB97X-D3(BJ), and the other methods start from it. Open shells are unrestricted, and so is a singlet where that was found to lower it. The main method is ωB97M-V, whose VV10 term is added after convergence, and B2GP-PLYP is a double hybrid. Each species has the spin that is lowest in ωB97M-V, unless all three other functionals put another lower. PBE0, and r²SCAN more so, tend to spread a hole or an extra electron too widely, which makes such ions too stable. An anion counts only if it holds its electron, in ωB97M-V and at its own structure, since the energy of one that doesn't depends on the basis.", "CCSD(T)": "On BHandHLYP's determinant of the same state, in x2c-QZVPPall with diffuse s to f functions (on H, x2c-TZVPPall with diffuse s and p). The empty orbitals are cut to the natural ones with fillings over about 10⁻⁴, and MP2 adds the rest. The valence is correlated, with the outer core of groups 1 to 12 and the filled d shell of groups 13 and 14. It isn't extrapolated to a complete basis.", "shared_terms": "Every method's value includes the same spin–orbit shift, from two-component X2C with Boettger's screening, in a split-valence basis, with 30% exact and 70% non-collinear Slater exchange, whose spin part is scaled where a transition metal's spin would otherwise change. In tests that scaling itself lowered a state by up to 0.14 eV (2% of an ionisation energy), and which states had it isn't recorded. The shift can also miss much of a degenerate level's lowering, which matters most in small radicals of heavy metals. Adiabatic values and thresholds are for 0 K, with the same unscaled zero-point energies. Vertical ones have none. An affinity is positive where the anion lies below the neutral."}, "checks_against_measurements": ["On 24 measured vertical ionisation energies of transition metals' compounds (d⁰ and d¹⁰ halides and oxides, metallocenes and two carbonyls), ωB97M-V is off by a mean of 0.22 eV (2.3%), which passes the limit of 5% that was set beforehand, as do its trends. It had no case like this one, so this counts as unchecked.", "On 23 measured adiabatic ionisation energies of transition metals' compounds (small oxides, carbonyls, Cp compounds and three monofluorides), ωB97M-V is off by a mean of 0.22 eV (2.9%), which passes the limit of 5% that was set beforehand, as do its trends. It had no case like this one, so this counts as unchecked.", "On 36 measured adiabatic electron affinities of transition metals' compounds (mostly oxides and carbonyls, with only two halides), ωB97M-V is off by a mean of 0.20 eV (9.8%), which passes the limit of 12% that was set beforehand, as do its trends. It had no case like this one, so this counts as unchecked.", "On 14 measured vertical detachment energies (two thirds of them of metal halides' closed-shell anions), ωB97M-V is off by a mean of 0.13 eV (2.7%), but that is too few to judge. It gave no value for 1 more. Its mean signed error is -2.0%, and its largest is 0.22 eV. Its differences between related molecules are 17% off, and 5 of the 5 that are clearly not zero have the right sign. The other methods' mean errors are PBE0-D3(BJ) 11.1% on 14, r²SCAN-D4 15.0% on 14, B2GP-PLYP-D3(BJ) 5.4% on 14, CCSD(T) 1.2% on 14.", "On 16 measured thresholds of dissociative ionisation (of halomethanes, three hydrides and three carbonyls), ωB97M-V is off by a mean of 0.25 eV (2.1%), which passes the limit of 3% that was set beforehand, as do its trends. It had no case like this one, so this counts as unchecked.", "Vertical affinities and the other thresholds have no check of their own."], "check_of_the_search": "120 of these molecules, of up to 25 atoms, were drawn at random and calculated again from other starts, with twice the search. Of 63 main-group ones, 59 kept their ionisation energies and adiabatic affinity within 0.05 eV (about 0.5% of an ionisation energy), and in 1 a value changed by over 0.2 eV or only one search found the ion. Of 57 with a transition metal, 54 kept their ionisation energies and adiabatic affinity within 0.05 eV (about 0.5% of an ionisation energy), and in none a value changed by over 0.2 eV or only one search found the ion.", "check_in_a_second_code": "Psi4 1.11 repeated ωB97M-V's single points for 56 small molecules drawn at random, from its own first guess and with no search for the electronic state. Of 99 adiabatic ionisation energies and affinities, 88 agree within 0.02 eV (about 0.2% of an ionisation energy, or 1% of an affinity), and 9 differ by over 0.1 eV. In 8 of those Psi4's total energies are the higher, as they would be if it stopped in a higher state. The median difference is 0.3 meV. ", "doubts": ["One determinant may give only part of the spin–orbit lowering of the free Lu, so thresholds that produce it may be too high.", "Some of these results are doubtful; see the notes after them."], "ionisation": {"vertical_ionisation_energy": {"eV": {"ωB97M-V": 7.24, "PBE0-D3(BJ)": 6.96, "r²SCAN-D4": 6.82, "B2GP-PLYP-D3(BJ)": 7.01, "CCSD(T)": 7.09}, "agreement": "They agree on its sign, and span 0.42 eV (6% of ωB97M-V's).", "of_which_eV": {"spin–orbit": 0.0}}, "adiabatic_ionisation_energy": {"eV": {"ωB97M-V": 7.19, "PBE0-D3(BJ)": 6.91, "r²SCAN-D4": 6.76, "B2GP-PLYP-D3(BJ)": 6.98, "CCSD(T)": 7.09}, "agreement": "They agree on its sign, and span 0.43 eV (6% of ωB97M-V's).", "of_which_eV": {"zero-point": 0.0, "spin–orbit": 0.0}}, "the_ion's_relaxation_from_the_neutral's_structure_in_ωB97M-V_eV": -0.05, "the_orbital_that_is_emptied_in_ωB97M-V": {"percent_on": {"Lu 6s": 83, "Br 4p": 5, "Lu 5d": 4, "beyond the free atoms' filled and partly filled shells": 6}, "rms_radius_Å": 2.1, "without_that_electron_it_is_a": "doublet"}}, "attachment": {"vertical_electron_affinity": {"eV": {"ωB97M-V": 0.2, "PBE0-D3(BJ)": 0.46, "r²SCAN-D4": 0.59, "B2GP-PLYP-D3(BJ)": 0.24, "CCSD(T)": 0.39}, "agreement": "They agree on its sign, and span 0.39 eV (195% of ωB97M-V's).", "of_which_eV": {"spin–orbit": 0.15}}, "adiabatic_electron_affinity": {"eV": {"ωB97M-V": 0.24, "PBE0-D3(BJ)": 0.5, "r²SCAN-D4": 0.62, "B2GP-PLYP-D3(BJ)": 0.28, "CCSD(T)": 0.44}, "agreement": "They agree on its sign, and span 0.38 eV (158% of ωB97M-V's).", "of_which_eV": {"zero-point": 0.0, "spin–orbit": 0.15}}, "anion's_vertical_detachment_energy": {"eV": {"ωB97M-V": 0.24, "PBE0-D3(BJ)": 0.51, "r²SCAN-D4": 0.64, "B2GP-PLYP-D3(BJ)": 0.28, "CCSD(T)": 0.43}, "agreement": "They agree on its sign, and span 0.40 eV (167% of ωB97M-V's).", "of_which_eV": {"spin–orbit": 0.15}}, "the_ion's_relaxation_from_the_neutral's_structure_in_ωB97M-V_eV": -0.04, "the_extra_electron's_orbital_in_the_relaxed_anion_in_ωB97M-V": {"percent_on": {"Lu 5d": 23, "beyond the free atoms' filled and partly filled shells": 77}, "rms_radius_Å": 3.8, "without_that_electron_it_is_a": "singlet"}}, "breaking": {"a_threshold_is": "The least energy that an electron has to bring, for two parts at rest in their lowest forms. An ion can appear later than that, since no barrier or rate of breaking is calculated, and attachment happens only at the molecule's resonances, which aren't calculated either. A negative threshold means that the step gives out energy. To break a bond into neutrals or an ion pair, an electron usually has to excite the molecule first, which can take several eV more than the energy given. Only the breaks that are listed were calculated, and another, such as one within a ligand or the loss of H2 or HX, may need less.", "breaks": [{"parts": [{"species": "Lu", "name": "lutetium atom", "spins": {"Lu": "doublet", "Lu⁺": "singlet"}, "in_ωB97M-V_eV": {"adiabatic ionisation energy": 5.27}, "notes": ["The lowest form found of Lu⁻ doesn't hold its electron in ωB97M-V."]}, {"species": "Br", "name": "bromine atom", "spins": {"Br": "doublet", "Br⁺": "triplet", "Br⁻": "singlet"}, "in_ωB97M-V_eV": {"adiabatic ionisation energy": 11.71, "adiabatic electron affinity": 3.23}}], "thresholds": [{"bond dissociation energy at 0 K": "LuBr → Lu + Br", "eV": {"ωB97M-V": 4.85, "PBE0-D3(BJ)": 4.84, "r²SCAN-D4": 4.79, "B2GP-PLYP-D3(BJ)": 5.06, "CCSD(T)": 4.93}, "agreement": "They agree on its sign, and span 0.27 eV (6% of ωB97M-V's).", "of_which_eV": {"zero-point": -0.02, "spin–orbit": -0.27}}, {"dissociative ionisation": "e⁻ + LuBr → Lu⁺ + Br + 2 e⁻", "eV": {"ωB97M-V": 10.12, "PBE0-D3(BJ)": 10.38, "r²SCAN-D4": 10.67, "B2GP-PLYP-D3(BJ)": 10.21, "CCSD(T)": 10.14}, "agreement": "They agree on its sign, and span 0.55 eV (5% of ωB97M-V's).", "of_which_eV": {"zero-point": -0.02, "spin–orbit": -0.12}, "dissociation_energy_of_LuBr⁺_into_these_in_ωB97M-V_eV": 2.93}, {"dissociative ionisation": "e⁻ + LuBr → Lu + Br⁺ + 2 e⁻", "eV": {"ωB97M-V": 16.56, "PBE0-D3(BJ)": 16.59, "r²SCAN-D4": 16.6, "B2GP-PLYP-D3(BJ)": 16.73, "CCSD(T)": 16.61}, "agreement": "They agree on its sign, and span 0.17 eV (1% of ωB97M-V's).", "of_which_eV": {"zero-point": -0.02, "spin–orbit": -0.32}, "dissociation_energy_of_LuBr⁺_into_these_in_ωB97M-V_eV": 9.37}, {"dissociative attachment": "e⁻ + LuBr → Lu + Br⁻", "eV": {"ωB97M-V": 1.62, "PBE0-D3(BJ)": 1.57, "r²SCAN-D4": 1.46, "B2GP-PLYP-D3(BJ)": 1.83, "CCSD(T)": 1.67}, "agreement": "They agree on its sign, and span 0.37 eV (23% of ωB97M-V's).", "of_which_eV": {"zero-point": -0.02, "spin–orbit": -0.11}, "dissociation_energy_of_LuBr⁻_into_these_in_ωB97M-V_eV": 1.86}, {"ion pair": "e⁻ + LuBr → Lu⁺ + Br⁻ + e⁻", "eV": {"ωB97M-V": 6.89, "PBE0-D3(BJ)": 7.12, "r²SCAN-D4": 7.34, "B2GP-PLYP-D3(BJ)": 6.98, "CCSD(T)": 6.88}, "agreement": "They agree on its sign, and span 0.46 eV (7% of ωB97M-V's).", "of_which_eV": {"zero-point": -0.02, "spin–orbit": 0.03}}]}], "notes": ["In ωB97M-V the lowest dissociative ionisation here is e⁻ + LuBr → Lu⁺ + Br + 2 e⁻, at 10.12 eV. It's the lowest in the other methods too."]}, "structures": [{"species": "LuBr", "spin": "singlet", "spins_relaxed": ["singlet", "triplet"], "starts_relaxed": {"by the learned potential": 18, "by DFT": 6}, "in_ωB97X-D3(BJ)": {"parts": [{"part": "Lu", "count": 1, "Hirshfeld_charge_e": 0.29}, {"part": "Br", "count": 1, "distances_Å": {"Lu–Br": 2.515}, "Hirshfeld_charge_e": -0.29}], "zero_point_energy_eV": 0.015, "harmonic_wavenumbers_cm⁻¹": "246", "atoms_Å": "Lu 0.000 0.000 0.000; Br 0.340 0.879 2.332"}}, {"species": "LuBr⁺", "spin": "doublet", "⟨S²⟩_in_ωB97M-V": 0.75, "starts_relaxed": {"by DFT": 4}, "in_ωB97X-D3(BJ)": {"parts": [{"part": "Lu", "count": 1, "Hirshfeld_charge_e": 1.09, "Hirshfeld_spin": 0.96}, {"part": "Br", "count": 1, "distances_Å": {"Lu–Br": 2.414}, "Hirshfeld_charge_e": -0.09, "Hirshfeld_spin": 0.04}], "zero_point_energy_eV": 0.018, "harmonic_wavenumbers_cm⁻¹": "297", "atoms_Å": "Lu 0.000 0.000 0.000; Br 0.285 0.876 2.231"}}, {"species": "LuBr⁻", "spin": "doublet", "⟨S²⟩_in_ωB97M-V": 0.76, "spins_relaxed": ["doublet", "quartet"], "starts_relaxed": {"by DFT": 5}, "in_ωB97X-D3(BJ)": {"parts": [{"part": "Lu", "count": 1, "Hirshfeld_charge_e": -0.6, "Hirshfeld_spin": 0.99}, {"part": "Br", "count": 1, "distances_Å": {"Lu–Br": 2.585}, "Hirshfeld_charge_e": -0.4, "Hirshfeld_spin": 0.01}], "zero_point_energy_eV": 0.013, "harmonic_wavenumbers_cm⁻¹": "207", "atoms_Å": "Lu 0.000 0.000 0.000; Br 0.320 0.940 2.387"}}], "notes_on_the_results": {"doubts": ["The spin–orbit shift, which is only rough for a transition metal's ions, is 0.32 eV for e⁻ + LuBr → Lu + Br⁺ + 2 e⁻ (and over 0.1 eV for the adiabatic electron affinity, the anion's vertical detachment energy, the vertical electron affinity and 3 more thresholds).", "LuBr⁻ holds its electron so weakly that more diffuse functions might bind it markedly more."]}, "run_times": ["search over shapes, conformers and spins, with the learned potential OrbMol-v2 (2 atoms): 13 s on 4 vCPUs (AMD EPYC).", "ωB97X-D3(BJ) relaxations of a neutral species, with its vibrations, and its single points in four functionals and with spin–orbit coupling, and its ions at that structure, its Hartree–Fock orbitals and its dipole in small fields, in PySCF, 3 runs (1 to 2 atoms): 18 to 456 s each on 4 vCPUs (AMD EPYC).", "CCSD(T) in a quadruple-zeta basis, in PySCF, 8 runs (1 to 2 atoms): 13 to 248 s each on 4 vCPUs (AMD EPYC, Intel Xeon).", "ωB97X-D3(BJ) relaxations of a cation, with its vibrations, and its single points in four functionals and with spin–orbit coupling, in PySCF, 3 runs (1 to 2 atoms): 17 to 361 s each on 4 vCPUs (AMD EPYC).", "ωB97X-D3(BJ) relaxations of an anion, with its vibrations, and its single points in four functionals and with spin–orbit coupling, in PySCF, 2 runs (1 to 2 atoms): 22 to 622 s each on 4 vCPUs (AMD EPYC).", "ωB97X-D3(BJ) relaxations of an anion, in PySCF (1 atoms): 185 s on 4 vCPUs (AMD EPYC)."]}